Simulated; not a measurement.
{"film": "amorphous Ga–Zn oxide (Ga:Zn = 1:1)", "defect": "one added H", "series": "Added H atoms in amorphous Ga–Zn oxide (Ga:Zn = 1:1), from site to site", "method": "Plane-wave PAW DFT in our DFT code, at the one k-point (¼, ¼, ¼) and at the film's own fixed lattice. r²SCAN found the structures, with the middle of a smooth cutoff at 330 eV in the searches and then at 540 eV. HSE06, DD-PBE0 and HISS are single points at those structures, at 510 eV. DD-PBE0 has 1/ε∞ = 0.306 of exact exchange, by the film's calculated ε∞, and HISS is a double range-separated hybrid. An even number of electrons was relaxed without spin, and then tested for a lower magnetic state in r²SCAN, but in the hybrids only at saddles with a narrow gap. \"HSE06, relaxed\" is no single point, but has each structure converged again in HSE06. At each charge DFT relaxed starting structures about the site, and for a full shell that stayed there a learned potential proposed more. The lowest form at the site was taken, which needn't be the lowest in the cell. Where hops were searched, it then settled, step by step, into any lower minimum that it reaches with its electrons kept, either over less than 0.2 eV or, if that minimum is no hop away, by a way no higher than its lowest hop. Values are for the settled form unless they say otherwise. H was searched throughout one sphere, of radius 3.5 Å about an O, so its forms lie at different places. At +1 it's a hydroxyl. At −1 it was searched as H⁻ on metal, and separately as a hydroxyl beside two electrons that metals trap within 4.2 Å of the H, and a level takes the lower of those in each method unless it says otherwise. That second search mostly began by drawing two metals together as the O between them made way. It had no learned potential, hops or settling, so how fast its form arises is unknown, and charge 0 wasn't started from it. A hop moves an O or H by over 1.5 Å to another site, or changes what an H is bonded to. It keeps any trapped electrons at every minimum and saddle on its way, and in r²SCAN has a barrier back of at least 0.15 eV. Its barrier is r²SCAN's highest saddle over the start, with no zero-point energy or correction for images. Where it has several, those within 0.1 eV of that one were tested too, and some lower ones, as where its prefactor is large. Its rate adds the waiting time over any of them that lengthens the wait by a quarter or more in some method. An untested one may still be the slowest. A rate is along that one way, and counts no time in any minimum but the start. A hop's end may fall further. A single hop may be undone, so these aren't the activation energies of diffusion. Climbing-image nudged elastic bands (NEBs) ran towards the likeliest neighbouring minima. A saddle was sought at each hump, and any that converged was relaxed down both sides, until saddles, or NEBs with no hump, joined the two ends, or a few rounds had run. The lowest hops found are given, with each sort of end in turn. Rates are from harmonic transition-state theory with quantum modes and no thermal expansion, times Skodje and Truhlar's tunnelling factor for a parabolic barrier. A prefactor is one saddle's rate divided by exp(−barrier/kT), so it includes the zero-point energy, which the barrier leaves out. Every method's rate has r²SCAN's prefactor, in which any other mode within 15 cm⁻¹ of zero counts as 15. The modes are the whole cell's, at the lower cutoff. Structures and charges are r²SCAN's. In, Ga and Zn count as bonded to O within 2.65, 2.35 and 2.5 Å, and to H within 2.45, 2.2 and 2.25. A bond to O is broken or made if it passes that by 0.15 Å on both sides. Coordinates are in Å from the O, the vacant site, the H or the middle of two H.", "film's_making": "The film is modelled by 8 cubic, periodic and stoichiometric cells of 162 atoms, with no surface and no hydrogen of their own. A learned potential cooled each from a melt, at 10 K/ps from 1,900 to 700 K, at no pressure. r²SCAN relaxed the cells to zero pressure, though a cube keeps a shear stress of about 1 GPa, and aged them: it put a vacancy (neutral, and +2) or a proton at each O, or a hydride beside each metal atom, relaxed, undid that and relaxed again, and kept any form that was over 0.04 eV lower with no O–O or metal–metal bond. A wider search can still find lower ones. A sputtered or ALD film isn't made so, and its structure may differ.", "known_errors": "At 34 sites r²SCAN's search was repeated with twice the effort and another seed. Of their 50 lowest barriers, 37 stayed within 0.05 eV. The rest moved by a median of 24%, and three several-fold, mostly as the defect began in another form. At the full cutoff and with opposite finite differences, 12 hops' r²SCAN prefactors moved by 0.08 of a decade (root mean square; 20%), but the harmonic approximation itself wasn't tested. Converged again in cells eight times as large, in r²SCAN at the lower cutoff, 61 barriers moved by 0.10 eV (root mean square; 12% of their mean), and most where the defect rearranges the film widely. Nine more had saddles whose filled level lay over r²SCAN's conduction edge or within 0.3 eV of it, and at least four of those ionised. Even with their electrons kept at the defect, the nine fell by 25% on average (17% in HSE06 at those structures), and two by over 75%. At the same structures, 31 r²SCAN barriers differed in VASP by 0.05 eV (root mean square; 6%). Against the RPA at the same structures, 36 barriers of defects with H were on average 12% lower in r²SCAN, and 7 to 8% in HSE06 and DD-PBE0, while HISS's scattered by 12%. For 24 of bare vacancies, the root mean square difference was 5% in HSE06 and DD-PBE0, 10% in r²SCAN and 14% in HISS. ", "lab_check": "We found no measurement of single hops in a film, or of H⁻'s, so only H⁺'s long-range diffusion was tested. For H⁺ in crystalline In₂O₃, HSE06's diffusivity at 450 °C was 6 times the measured one, within our bar of 30 times, but its activation energy was 44% (0.21 eV) too high, which misses our bar of 25%. In amorphous InGaZnO₄, HSE06's diffusivity (a geometric mean of eight cells) was off from four measured ones by a factor of 12 (from the logarithms' root mean square), within the bar of 30, being about 12 times too low at 100 °C and 19 times too high at 400. Its activation energy was 54% (0.44 eV) over the slope through those four, which misses the bar of 25%, and the other methods' were 46 to 68% over. The search was widened after the first comparison, in which HSE06 had a factor of 14 and 61%. The four are from one study, by way of a later paper's figure, of films rich in H whose ratio we took to be 1:1:1, and don't lie on one line: deuterium's slope up to 200 °C is 0.89 eV, and H's from 300 °C is 1.29. In crystalline ZnO, where we set no bar as measured slopes disagree, HSE06's diffusivity at 300 °C was about 85 times two measured ones, which traps may lower. Models of films' anneals and transistors' drift that were built on like calculations have missed their tests against measurements.", "cell": {"atoms": "Ga36 Zn36 O90", "side_Å": 12.64, "film's_density_g/cm³": 5.17}, "site": "cell 4, site 72, an O that was chosen at random, apart from its cell's others", "charges": [{"charge": "+1", "start": {"hydrogen_is": "a hydroxyl", "hydrogen": [{"nearest_O_Å": 0.984, "next_O_Å": 1.83, "between_those_O_Å": 2.76, "nearest_O's_metals": "Ga at 1.85 Å (4 O), Zn at 1.97 Å (4 O)", "Bader_charge_e": 0.63}]}, "search": "18 relaxations at neighbouring places, 49 NEBs and 57 saddles", "hops": [{"hop": "the proton moves to another O", "saddles_on_the_way": 2, "H_moves_Å": [1.75], "film's_change": {"furthest_move": "Ga by 1.06 Å", "move_over_0.5_Å": "1 Ga and 2 Zn", "bonds_broken": "1 Ga–O and 1 Zn–O", "bonds_made": "2 Ga–O and 1 Zn–O"}, "saddle": {"its_unstable_mode_moves_most": "H", "hydrogen": [{"nearest_O_Å": 1.23, "next_O_Å": 1.27, "between_those_O_Å": 2.49, "nearest_O's_metals": "Ga at 1.90 Å (4 O), Zn at 2.00 Å (4 O), Zn at 2.14 Å (4 O)", "Bader_charge_e": 0.61}], "atoms_within_3.5_Å_of_the_moving_H_xyz": "H 0.00 0.00 0.00; O -0.54 0.93 -0.59; O 0.59 -0.83 0.76; Zn 0.25 0.55 2.23; O 1.54 -0.66 -1.87; Ga 1.95 -1.57 -0.30; Zn -2.50 0.54 -0.52; Ga 0.10 2.63 -0.03; Zn 0.59 0.92 -2.41; O 1.90 2.28 -0.30; Zn -0.18 -2.57 1.79; O -0.08 2.58 1.81; O -1.96 -2.12 1.30; Zn 3.11 1.07 0.61; O 2.10 1.31 2.35; O -3.16 0.47 1.31; O -0.91 -0.42 3.33", "imaginary_wavenumber_cm⁻¹": 1056}, "end": {"hydrogen_is": "a hydroxyl", "hydrogen": [{"nearest_O_Å": 0.989, "next_O_Å": 1.98, "between_those_O_Å": 2.95, "nearest_O's_metals": "Ga at 1.93 Å (4 O), Zn at 2.04 Å (4 O), Zn at 2.25 Å (4 O)", "Bader_charge_e": 0.61}]}, "end_over_the_start_eV": {"r²SCAN": 0.41, "HSE06": 0.44, "DD-PBE0": 0.42, "HISS": 0.41, "HSE06, relaxed": 0.44}, "barrier_eV": {"r²SCAN": 0.64, "HSE06": 0.71, "DD-PBE0": 0.72, "HISS": 0.77, "HSE06, relaxed": 0.71}, "barrier's_range_across_methods": {"eV": 0.13, "percent_of_their_mean": 19}, "zero-point_change_eV": -0.11, "rates": {"100 °C": {"prefactor_THz": 45.0, "log10_of_the_rate_per_second": {"r²SCAN": 5.0, "HSE06": 4.1, "DD-PBE0": 3.9, "HISS": 3.2, "HSE06, relaxed": 4.1}, "range_in_decades": 1.8, "H's_rate_over_D's": 4.8}, "250 °C": {"prefactor_THz": 12.0, "log10_of_the_rate_per_second": {"r²SCAN": 6.9, "HSE06": 6.2, "DD-PBE0": 6.1, "HISS": 5.6, "HSE06, relaxed": 6.3}, "range_in_decades": 1.3, "H's_rate_over_D's": 3.0}, "400 °C": {"prefactor_THz": 6.5, "log10_of_the_rate_per_second": {"r²SCAN": 8.0, "HSE06": 7.5, "DD-PBE0": 7.4, "HISS": 7.0, "HSE06, relaxed": 7.5}, "range_in_decades": 1.0, "H's_rate_over_D's": 2.4}}}, {"hop": "the proton moves to another O", "saddles_on_the_way": 2, "H_moves_Å": [3.56], "film's_change": {"furthest_move": "Zn by 0.95 Å", "move_over_0.5_Å": "2 Zn, 1 Ga and 1 O", "bonds_broken": "2 Zn–O", "bonds_made": "1 Ga–O and 3 Zn–O"}, "saddle": {"its_unstable_mode_moves_most": "H", "hydrogen": [{"nearest_O_Å": 1.12, "next_O_Å": 1.33, "between_those_O_Å": 2.44, "nearest_O's_metals": "Ga at 1.87 Å (4 O), Ga at 1.88 Å (4 O)", "Bader_charge_e": 0.63}], "atoms_within_3.5_Å_of_the_moving_H_xyz": "H 0.00 0.00 0.00; O 0.21 1.00 -0.46; O -0.35 -1.06 0.73; Zn -2.14 -0.53 0.76; Ga 0.73 1.99 1.05; Ga 0.21 -2.32 -0.48; O -0.54 -1.51 -2.00; Ga 1.46 1.38 -1.79; O -0.27 1.36 2.43; O 2.40 1.37 1.47; O 2.04 -2.39 -0.50; O -3.08 -0.30 -0.91; Zn 0.83 -0.10 3.14", "imaginary_wavenumber_cm⁻¹": 220}, "end": {"hydrogen_is": "a hydroxyl", "hydrogen": [{"nearest_O_Å": 0.98, "next_O_Å": 1.91, "between_those_O_Å": 2.84, "nearest_O's_metals": "Ga at 1.91 Å (4 O), Ga at 2.06 Å (5 O), Zn at 2.27 Å (5 O)", "Bader_charge_e": 0.62}]}, "end_over_the_start_eV": {"r²SCAN": 0.43, "HSE06": 0.44, "DD-PBE0": 0.43, "HISS": 0.45, "HSE06, relaxed": 0.44}, "barrier_eV": {"r²SCAN": 0.7, "HSE06": 0.73, "DD-PBE0": 0.74, "HISS": 0.73, "HSE06, relaxed": 0.73}, "barrier's_range_across_methods": {"eV": 0.04, "percent_of_their_mean": 6}, "zero-point_change_eV": -0.06, "rates": {"100 °C": {"prefactor_THz": 8.0, "log10_of_the_rate_per_second": {"r²SCAN": 3.4, "HSE06": 3.1, "DD-PBE0": 2.9, "HISS": 3.0, "HSE06, relaxed": 3.0}, "range_in_decades": 0.6, "H's_rate_over_D's": 2.3}, "250 °C": {"prefactor_THz": 4.2, "log10_of_the_rate_per_second": {"r²SCAN": 5.9, "HSE06": 5.6, "DD-PBE0": 5.5, "HISS": 5.5, "HSE06, relaxed": 5.6}, "range_in_decades": 0.4, "H's_rate_over_D's": 1.8}, "400 °C": {"prefactor_THz": 2.9, "log10_of_the_rate_per_second": {"r²SCAN": 7.2, "HSE06": 7.0, "DD-PBE0": 6.9, "HISS": 7.0, "HSE06, relaxed": 7.0}, "range_in_decades": 0.3, "H's_rate_over_D's": 1.6}}}, {"hop": "the proton moves to another O", "saddles_on_the_way": 2, "H_moves_Å": [3.62], "film's_change": {"furthest_move": "Ga by 1.17 Å", "move_over_0.5_Å": "1 Ga", "bonds_broken": "1 Ga–O", "bonds_made": "1 Ga–O"}, "saddle": {"its_unstable_mode_moves_most": "Zn", "hydrogen": [{"nearest_O_Å": 0.969, "next_O_Å": 2.04, "between_those_O_Å": 2.97, "nearest_O's_metals": "Ga at 1.92 Å (5 O), Ga at 1.96 Å (5 O)", "Bader_charge_e": 0.58}], "atoms_within_3.5_Å_of_the_moving_H_xyz": "H 0.00 0.00 0.00; O 0.71 0.35 -0.56; O -1.02 -0.91 1.51; O -0.32 -1.94 -1.09; Zn 0.68 -1.77 1.34; Ga 1.20 2.02 0.26; Ga 0.71 -0.75 -2.18; Zn -1.16 1.15 2.09; Zn -2.15 -1.58 -0.36; O 2.17 0.92 1.70; O -0.14 2.61 1.31; O -3.01 0.08 -1.05; O 0.61 3.02 -1.39; O 2.47 -2.18 0.85; O 0.90 0.75 -3.23", "imaginary_wavenumber_cm⁻¹": 60}, "end": {"hydrogen_is": "a hydroxyl", "hydrogen": [{"nearest_O_Å": 0.992, "next_O_Å": 1.58, "between_those_O_Å": 2.56, "nearest_O's_metals": "Zn at 1.97 Å (4 O), Zn at 1.97 Å (4 O), Zn at 2.09 Å (4 O)", "Bader_charge_e": 0.62}]}, "end_over_the_start_eV": {"r²SCAN": -0.08, "HSE06": -0.04, "DD-PBE0": -0.02, "HISS": 0.0, "HSE06, relaxed": -0.04}, "barrier_eV": {"r²SCAN": 1.06, "HSE06": 1.17, "DD-PBE0": 1.21, "HISS": 1.34, "HSE06, relaxed": 1.16}, "barrier's_range_across_methods": {"eV": 0.28, "percent_of_their_mean": 24}, "zero-point_change_eV": -0.04, "rates": {"100 °C": {"prefactor_THz": 8.7, "log10_of_the_rate_per_second": {"r²SCAN": -1.4, "HSE06": -2.8, "DD-PBE0": -3.4, "HISS": -5.2, "HSE06, relaxed": -2.7}, "range_in_decades": 3.8, "H's_rate_over_D's": 0.9}, "250 °C": {"prefactor_THz": 7.7, "log10_of_the_rate_per_second": {"r²SCAN": 2.6, "HSE06": 1.7, "DD-PBE0": 1.2, "HISS": -0.1, "HSE06, relaxed": 1.7}, "range_in_decades": 2.7, "H's_rate_over_D's": 0.9}, "400 °C": {"prefactor_THz": 7.5, "log10_of_the_rate_per_second": {"r²SCAN": 4.9, "HSE06": 4.2, "DD-PBE0": 3.8, "HISS": 2.8, "HSE06, relaxed": 4.2}, "range_in_decades": 2.1, "H's_rate_over_D's": 0.9}}}]}, {"charge": "−1", "start": {"hydrogen_is": "H on metal", "hydrogen": [{"nearest_O_Å": 2.524, "its_metals": "Zn at 1.55 Å (3 O), Zn at 2.20 Å (4 O)", "Bader_charge_e": -0.4}]}, "search": "22 relaxations at neighbouring places, 13 NEBs and 20 saddles", "ionising": "It can give electrons to the conduction band, as it becomes a hydroxyl. In r²SCAN the lowest such way found has its top 1.49 eV over the start. That is only an upper bound, and has no rate, since the band lies well over its true edge at this k-point.", "hops": [{"hop": "H moves among the metals", "saddles_on_the_way": 2, "H_moves_Å": [2.57], "film's_change": {"furthest_move": "Zn by 1.66 Å", "move_over_0.5_Å": "2 Zn and 3 O", "bonds_broken": "2 Zn–O", "bonds_made": "5 Zn–O"}, "saddle": {"its_unstable_mode_moves_most": "H", "hydrogen": [{"nearest_O_Å": 2.384, "its_metals": "Zn at 1.60 Å (3 O)", "Bader_charge_e": -0.44}], "atoms_within_3.5_Å_of_the_moving_H_xyz": "H 0.00 0.00 0.00; Zn 0.31 -1.32 -0.85; Ga -1.50 0.93 -1.42; O -0.56 1.13 2.02; Zn 0.56 2.23 0.85; O -0.75 2.33 -0.53; O -0.54 -0.31 -2.44; O -0.83 -2.75 -0.08; O 1.33 -1.38 2.25; Ga -2.17 1.65 1.30; Ga 0.78 0.17 2.95; Zn 0.00 -2.60 1.64; O 2.25 -1.91 -0.96; O -2.99 0.83 -0.19; O 2.31 0.81 -1.96; Zn 2.84 -1.66 1.08; Ga 0.95 0.61 -3.29", "imaginary_wavenumber_cm⁻¹": 175}, "end": {"hydrogen_is": "H on metal", "hydrogen": [{"nearest_O_Å": 2.429, "its_metals": "Ga at 1.58 Å (4 O)", "Bader_charge_e": -0.43}]}, "end_over_the_start_eV": {"r²SCAN": 0.1, "HSE06": 0.07, "DD-PBE0": 0.07, "HISS": 0.07, "HSE06, relaxed": 0.08}, "barrier_eV": {"r²SCAN": 0.61, "HSE06": 0.56, "DD-PBE0": 0.54, "HISS": 0.51, "HSE06, relaxed": 0.57}, "barrier's_range_across_methods": {"eV": 0.1, "percent_of_their_mean": 18}, "zero-point_change_eV": -0.01, "rates": {"100 °C": {"prefactor_THz": 5.9, "log10_of_the_rate_per_second": {"r²SCAN": 4.5, "HSE06": 5.2, "DD-PBE0": 5.5, "HISS": 5.8, "HSE06, relaxed": 5.1}, "range_in_decades": 1.3, "H's_rate_over_D's": 1.3}, "250 °C": {"prefactor_THz": 5.8, "log10_of_the_rate_per_second": {"r²SCAN": 6.9, "HSE06": 7.3, "DD-PBE0": 7.6, "HISS": 7.8, "HSE06, relaxed": 7.3}, "range_in_decades": 1.0, "H's_rate_over_D's": 1.2}, "400 °C": {"prefactor_THz": 5.8, "log10_of_the_rate_per_second": {"r²SCAN": 8.2, "HSE06": 8.5, "DD-PBE0": 8.7, "HISS": 8.9, "HSE06, relaxed": 8.5}, "range_in_decades": 0.7, "H's_rate_over_D's": 1.2}}}, {"hop": "H moves among the metals", "saddles_on_the_way": 1, "H_moves_Å": [3.11], "film's_change": {"furthest_move": "O by 1.40 Å", "move_over_0.5_Å": "2 O and 4 Zn", "bonds_broken": "6 Zn–O", "bonds_made": "1 Ga–O and 6 Zn–O"}, "saddle": {"its_unstable_mode_moves_most": "H", "hydrogen": [{"nearest_O_Å": 2.45, "its_metals": "Zn at 1.63 Å (3 O)", "Bader_charge_e": -0.42}], "atoms_within_3.5_Å_of_the_moving_H_xyz": "H 0.00 0.00 0.00; Zn -0.93 -0.91 -0.97; Zn 0.03 2.25 0.50; O 2.24 -0.96 -0.26; Zn -0.80 -1.36 2.01; O 1.32 1.94 -1.10; O -1.58 0.84 -1.90; O -1.89 -1.77 0.51; Zn 2.08 -0.50 1.65; O 0.57 -0.34 2.85; O -1.16 1.80 2.06; Ga 2.42 0.05 -1.80; Ga 0.08 1.67 -2.54; O 0.89 -2.64 1.44; Ga 1.60 -2.73 -0.25; O 1.02 0.20 -3.08; Ga -2.60 2.10 -1.02", "imaginary_wavenumber_cm⁻¹": 128}, "end": {"hydrogen_is": "H on metal", "hydrogen": [{"nearest_O_Å": 2.375, "its_metals": "Zn at 1.59 Å (3 O), Ga at 1.69 Å (4 O)", "Bader_charge_e": -0.44}]}, "end_over_the_start_eV": {"r²SCAN": -0.21, "HSE06": -0.25, "DD-PBE0": -0.31, "HISS": -0.48, "HSE06, relaxed": -0.25}, "barrier_eV": {"r²SCAN": 0.7, "HSE06": 0.68, "DD-PBE0": 0.66, "HISS": 0.63, "HSE06, relaxed": 0.68}, "barrier's_range_across_methods": {"eV": 0.07, "percent_of_their_mean": 10}, "zero-point_change_eV": 0.0, "rates": {"100 °C": {"prefactor_THz": 16.0, "log10_of_the_rate_per_second": {"r²SCAN": 3.8, "HSE06": 4.0, "DD-PBE0": 4.2, "HISS": 4.7, "HSE06, relaxed": 4.0}, "range_in_decades": 0.9, "H's_rate_over_D's": 1.2}, "250 °C": {"prefactor_THz": 16.0, "log10_of_the_rate_per_second": {"r²SCAN": 6.5, "HSE06": 6.7, "DD-PBE0": 6.8, "HISS": 7.1, "HSE06, relaxed": 6.6}, "range_in_decades": 0.6, "H's_rate_over_D's": 1.2}, "400 °C": {"prefactor_THz": 16.0, "log10_of_the_rate_per_second": {"r²SCAN": 8.0, "HSE06": 8.1, "DD-PBE0": 8.2, "HISS": 8.5, "HSE06, relaxed": 8.1}, "range_in_decades": 0.5, "H's_rate_over_D's": 1.1}}}]}], "note_on_the_runs": "A run of rough relaxations has up to four, with the time of all and the steps of the longest.", "run_times": ["rough r²SCAN relaxations of a search, in our DFT code, 12 runs (163 atoms): 315 to 2,055 s each on 4 vCPUs (AMD EPYC, Intel Xeon).", "rough r²SCAN bands, with their saddles and descents, in our DFT code, 62 runs (163 atoms): 198 to 8,765 s each on 4 vCPUs (AMD EPYC, Intel Xeon).", "r²SCAN saddle search and single point, in our DFT code, 6 runs (163 atoms): 199 to 274 s each on 8 vCPUs (AMD EPYC).", "single points in HSE06, DD-PBE0, HISS, with the search for lower states, in our DFT code, 10 runs (163 atoms): 39 to 71 s each on one H100.", "HSE06 saddle search and single point, in our DFT code, 5 runs (163 atoms): 23 to 46 s each on one H100.", "r²SCAN relaxation and single point, in our DFT code, 5 runs (163 atoms): 156 to 220 s each on 8 vCPUs (AMD EPYC).", "HSE06 relaxation and single point, in our DFT code, 5 runs (163 atoms): 20 to 35 s each on one H100.", "the whole cell's rough r²SCAN force constants, by finite differences, in our DFT code, 8 runs (163 atoms): 167 to 236 s each on one H100.", "single points in r²SCAN, HSE06, DD-PBE0, HISS, with the search for lower states, in our DFT code, 2 runs (163 atoms): 42 to 54 s each on one H100."]}